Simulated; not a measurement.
{"formula": "C7H14NNaO9P2", "space_group": "P-1", "property": "spin–orbit splittings at the band edges", "method": {"name": "r²SCAN with spin–orbit coupling", "program": "dft", "known_error": "In our tests on 11 semiconductors with no atom heavier than tellurium, r²SCAN's split-off energies were typically 5% under the measured ones (in Carrier and Wei, arXiv:cond-mat/0403409), while its gaps are usually too narrow, and its spin splittings have had only one test against measurement (Sakano et al., arXiv:1205.3005)."}, "notes": ["The bands, and so the gap, were made self-consistent with spin–orbit coupling, with no atom moved.", "The crystal has an inversion, which with time reversal keeps every level twofold, so no band's spins are split.", "Coordinates of k are in the reciprocal axes of the conventional cell.", "The remaining notes are on the crystal's structure and ground state.", "The gap in r²SCAN+rVV10 is typically 20 to 30% too narrow, by our tests."], "structure": {"cell": {"a": 7.467, "b": 7.878, "c": 10.613, "alpha": 92.6, "beta": 95.07, "gamma": 96.03}, "sites": [["Na", "2i", 0.1807, 0.0967, 0.4706], ["C", "2i", 0.2724, 0.5598, 0.0253], ["C", "2i", 0.3257, 0.769, 0.3204], ["C", "2i", 0.3649, 0.7012, 0.8483], ["C", "2i", 0.405, 0.6568, 0.1055], ["C", "2i", 0.4194, 0.6358, 0.2449], ["C", "2i", 0.4777, 0.2238, 0.9486], ["C", "2i", 0.502, 0.7995, 0.9222], ["P", "2i", 0.0787, 0.7579, 0.273], ["P", "2i", 0.3775, 0.7305, 0.4899], ["O", "2i", -0.0044, 0.869, 0.3643], ["O", "2i", 0.003, 0.257, 0.3412], ["O", "2i", 0.0054, 0.572, 0.251], ["O", "2i", 0.0695, 0.8344, 0.1359], ["O", "2i", 0.0852, 0.1602, 0.1163], ["O", "2i", 0.2591, 0.5602, 0.5153], ["O", "2i", 0.3177, 0.8753, 0.5688], ["O", "2i", 0.391, 0.9408, 0.2969], ["O", "2i", 0.4237, 0.2915, 0.4902], ["N", "2i", 0.2556, 0.5841, 0.9011], ["H", "2i", 0.0064, 0.1831, 0.0428], ["H", "2i", 0.0034, 0.3812, 0.3449], ["H", "2i", 0.0386, 0.2034, 0.1953], ["H", "2i", 0.0791, 0.9636, 0.1355], ["H", "2i", 0.1104, 0.7906, 0.6277], ["H", "2i", 0.1499, 0.5094, 0.8404], ["H", "2i", 0.1788, 0.4615, 0.0591], ["H", "2i", 0.324, 0.4544, 0.5056], ["H", "2i", 0.3398, 0.7117, 0.7472], ["H", "2i", 0.3611, 0.5079, 0.2656], ["H", "2i", 0.3689, 0.15, 0.8886], ["H", "2i", 0.4083, 0.1096, 0.1222], ["H", "2i", 0.4377, 0.3493, 0.7188], ["H", "2i", 0.5031, 0.9841, 0.3497]], "relaxed_in": "r²SCAN+rVV10", "starting_structure": "a measured one from the Crystallography Open Database"}, "values": {"r²SCAN_gap_without_the_coupling_eV": 3.46, "r²SCAN_gap_with_the_coupling_eV": 3.46, "valence_top_at": "zone-boundary point k = (0, 0, 0.5)", "conduction_bottom_at": "zone-boundary point k = (0, 0.5, 0)", "valence_spin_splitting_meV": 0, "valence_spin_splitting_coefficient_α_eV_Å": 0, "conduction_spin_splitting_meV": 0, "conduction_spin_splitting_coefficient_α_eV_Å": 0}, "ground_state": {"method": "r²SCAN+rVV10", "program": "dft", "energy_above_hull_meV_per_atom": 149, "magnetic_order": "none"}, "notes_on_the_results": {"notes": ["Without the coupling, neither edge is a threefold level that lies clear of the other bands, so no split-off energy is given.", "The remaining notes are on the crystal's structure and ground state.", "Its volume ends 6% smaller than in the measured structure from which it began. The calculation leaves out thermal and zero-point expansion."]}, "run_times": {"this_property": ["r²SCAN single point, 2 runs (68 atoms): 11 s (18 k-points) and 25 s (72 k-points) on 16 vCPUs (AMD EPYC).", "r²SCAN single point with band energies, 2 runs (68 atoms, 18 k-points): 21 s (bands at 45 k-points) and 40 s (bands at 81 k-points) on 16 vCPUs (AMD EPYC).", "r²SCAN+SOC single point with band energies (68 atoms, 18 k-points, with a search for the band edges over many further k-points): 35 s on 16 vCPUs (AMD EPYC).", "Together these used 35 vCPU-minutes."]}}